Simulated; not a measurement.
{"formula": "FeTe2", "space_group": "Pnnm", "property": "Seebeck coefficient against doping and temperature", "of": {"carriers": "electrons"}, "method": {"name": "Boltzmann equation at a constant relaxation time, on r²SCAN's bands with spin–orbit coupling", "program": "The DFT code and BoltzTraP2 26.3.1", "known_error": "In our tests on 18 doped crystals with gaps under 1 eV in r²SCAN, it missed 76 measured coefficients by 24 μV/K in the median, and nine in ten by under 100."}, "notes": ["BoltzTraP2 interpolated the bands from 347 k-points that symmetry leaves distinct, and misses further points near the edges by about 2 meV.", "The undoped values hang on the gap, and the coefficient above all on the assumption that electrons and holes have the same relaxation time. At 300 K they hold only for a perfect crystal, since a real one's defects can outnumber so few carriers.", "Each mass is that of one parabolic band with as many electrons and the same conductivity or Seebeck coefficient. Those are of the electrons alone, and count the undoped crystal's own among them.", "The values without an axis are for grains of all orientations side by side.", "While one sign of carrier conducts, the coefficient depends on how the relaxation time changes with energy, and not on its length. The second set of values has scattering in proportion to the density of states, which in doped crystals missed measurements by more, nearly always falling short, and sometimes had the wrong sign.", "Doping only moves the Fermi level in the static crystal's bands, which is crude at 10²¹ per cm³. Phonon drag and polarons are left out, and whether the crystal can be so doped or so heated isn't calculated."], "caution": "Some of these results are doubtful; see the notes after them.", "values": {"net_doping_per_cm3": [1e+18, 1e+19, 1e+20, 1e+21], "seebeck_coefficient_microvolt_per_K": {"300 K": [-599, -404, -226, -111], "600 K": [83, -416, -361, -198], "900 K": [54, -23, -359, -243]}, "seebeck_coefficient_with_scattering_by_density_of_states_microvolt_per_K": {"300 K": [-490, -300, -133, -41], "600 K": [347, 21, -231, -99], "900 K": [237, 234, -21, -146]}, "seebeck_coefficient_by_axis_microvolt_per_K": {"a": {"300 K": [-596, -402, -227, -120], "600 K": [50, -439, -374, -212], "900 K": [7, -74, -380, -252]}, "b": {"300 K": [-603, -407, -229, -106], "600 K": [-51, -458, -352, -184], "900 K": [-4, -89, -367, -233]}, "c": {"300 K": [-597, -402, -222, -106], "600 K": [202, -340, -356, -196], "900 K": [138, 75, -321, -243]}}, "conductivity_over_relaxation_time_1e18_per_ohm_m_s": {"300 K": [0.018, 0.18, 1.7, 17], "600 K": [0.14, 0.21, 1.8, 18], "900 K": [1.1, 1.0, 1.9, 17]}, "conductivity_over_relaxation_time_by_axis_1e18_per_ohm_m_s": {"a": {"300 K": [0.018, 0.18, 1.8, 18], "600 K": [0.14, 0.22, 1.9, 20], "900 K": [1.1, 1.1, 2.2, 20]}, "b": {"300 K": [0.019, 0.19, 1.9, 20], "600 K": [0.11, 0.21, 1.9, 19], "900 K": [0.86, 0.86, 1.9, 17]}, "c": {"300 K": [0.015, 0.15, 1.5, 14], "600 K": [0.17, 0.19, 1.5, 14], "900 K": [1.2, 1.1, 1.6, 14]}}, "undoped_seebeck_coefficient_microvolt_per_K": {"300 K": 414, "600 K": 172, "900 K": 62}, "undoped_seebeck_coefficient_with_scattering_by_density_of_states_microvolt_per_K": {"300 K": 654, "600 K": 354, "900 K": 237}, "undoped_seebeck_coefficient_by_axis_microvolt_per_K": {"a": {"300 K": 392, "600 K": 144, "900 K": 16}, "b": {"300 K": 193, "600 K": 55, "900 K": 5}, "c": {"300 K": 550, "600 K": 267, "900 K": 144}}, "undoped_conductivity_over_relaxation_time_1e18_per_ohm_m_s": {"300 K": 0.00099, "600 K": 0.15, "900 K": 1.1}, "undoped_conductivity_over_relaxation_time_by_axis_1e18_per_ohm_m_s": {"a": {"300 K": 0.00098, "600 K": 0.15, "900 K": 1.1}, "b": {"300 K": 0.0007, "600 K": 0.12, "900 K": 0.87}, "c": {"300 K": 0.0013, "600 K": 0.19, "900 K": 1.2}}, "undoped_carriers_of_each_sign_per_cm3": {"300 K": 1.2e+16, "600 K": 2.3e+18, "900 K": 2e+19}, "fermi_level_above_the_conduction_band_bottom_eV": {"300 K": [-0.1, -0.04, 0.03, 0.14], "600 K": [-0.23, -0.16, -0.04, 0.11], "900 K": [-0.26, -0.25, -0.14, 0.06]}, "conductivity_mass_in_electron_masses": {"300 K": [1.6, 1.6, 1.6, 1.6], "600 K": [1.6, 1.6, 1.6, 1.6], "900 K": [1.6, 1.6, 1.6, 1.7]}, "seebeck_mass_in_electron_masses": {"300 K": [2.3, 2.3, 2.6, 4.1], "600 K": [3.7, 3.8, 3.9, 4.7], "900 K": [4.4, 4.4, 4.4, 4.6]}, "highest_power_factor_over_relaxation_time_1e10_W_per_m_K2_s": {"300 K": 21, "600 K": 69, "900 K": 100}, "doping_at_that_power_factor_per_cm3": {"300 K": 1e+21, "600 K": 1e+21, "900 K": 1e+21}, "seebeck_coefficient_at_that_power_factor_microvolt_per_K": {"300 K": -111, "600 K": -198, "900 K": -243}, "gap_of_these_bands_eV": 0.4}, "structure": {"cell": {"a": 5.246, "b": 6.246, "c": 3.88}, "sites": [["Fe", "2a", 0, 0, 0], ["Te", "4g", 0.2241, 0.363, 0]], "relaxed_in": "r²SCAN", "starting_structure": "a calculated one from the Materials Project"}, "ground_state": {"method": "r²SCAN", "program": "dft", "energy_above_hull_meV_per_atom": 25, "magnetic_order": "none"}, "notes_on_the_results": {"notes": ["The undoped crystal's own electrons and holes change the coefficient by 10 μV/K or more up to 10¹⁹ per cm³ at 600 K and up to 10²⁰ at 900 K, and the second set's often at heavier doping and lower temperature too. Those values, of which some even have their sign reversed, hang on the gap, and on giving electrons and holes the same relaxation time. r²SCAN usually makes a gap too narrow.", "The bands have a gap of 0.40 eV, against a gap of 0.43 eV without spin–orbit coupling.", "Within 0.3 eV of their bottom, the conduction bands have minima at the zone-boundary point k = (0, 0.5, 0.5) (one valley), at the zone-boundary point k = (0, 0.5, 0.5) (one valley, 0.05 eV higher), at a point near k = (0, 0.35, 0) (2 valleys, 0.24 eV higher), at the zone-boundary point k = (0, 0.5, 0) (one valley, 0.27 eV higher) and further off at other points. Here k is in the reciprocal axes of the conventional cell. Valleys with a barrier of under 15 meV between them count as one.", "The highest power factor is sought among the dopings of 10¹⁷ to 10²¹ per cm³ that give the coefficient the carriers' own sign, and leave the Fermi level within 0.5 eV of the gap. At 300, 600 and 900 K it is still rising at one of those limits.", "The remaining notes are on the crystal's structure and ground state.", "In r²SCAN, a gap as narrow as this crystal's is often half the real one, or less."]}, "run_times": {"this_property": ["r²SCAN+SOC single point with band energies, 3 runs (6 atoms, 144 k-points): from 14 s (bands at 60 k-points) to 30 s (bands at 237 k-points) on 16 vCPUs (AMD EPYC), summing to 62 s.", "BoltzTraP2, band interpolation and Boltzmann transport (6 atoms, 11 bands, 347 irreducible k-points): 6 s on 4 vCPUs (AMD EPYC).", "BoltzTraP2, band interpolation and search for valleys (6 atoms, 11 bands, 347 irreducible k-points): 3 s on 4 vCPUs (AMD EPYC).", "Together these used 17 vCPU-minutes."]}}